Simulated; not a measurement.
{"formula": "SnP3O9", "space_group": "P-6c2", "property": "effective masses", "method": {"name": "r²SCAN without spin–orbit coupling or phonons, as the bare bands' conductivity masses, averaged over each edge's carriers at 300 K", "program": "The DFT code and BoltzTraP2 26.3.1", "known_error": "We have no test on magnets, whose masses depend strongly on the functional."}, "notes": ["A carrier's mass is the harmonic mean over directions.", "The distance to the next band is the least at one k-point, among the states within 0.1 eV of the edge.", "The moments are held in their order, which a real crystal may have lost at 300 K. Another order, even of nearly the same energy, can halve or double a heavy mass.", "The remaining notes are on the crystal's structure and ground state.", "r²SCAN can choose the wrong magnetic order, or give one to a crystal that really has none."], "caution": "Some of these results are doubtful; see the notes after them.", "values": {"electron_mass_mₑ": 1.5, "electron_masses_by_direction_mₑ": {"in the ab plane": 30, "along c": 0.51}, "electron_density_of_states_mass_mₑ": 5.9, "effective_density_of_conduction_states_at_300_K_per_cm3": 3.6e+20, "distance_to_the_next_conduction_band_of_its_spin_eV": 0.0, "hole_mass_mₑ": 1.7, "hole_masses_by_direction_mₑ": {"in the ab plane": 21, "along c": 0.61}, "hole_density_of_states_mass_mₑ": 6.8, "effective_density_of_valence_states_at_300_K_per_cm3": 4.4e+20, "distance_to_the_next_valence_band_of_its_spin_eV": 0.0}, "structure": {"cell": {"a": 6.765, "c": 10.203}, "sites": [["Sn", "2a", 0, 0, 0], ["P", "6k", 0.1085, 0.3925, 0.25], ["O", "6k", 0.1021, 0.6247, 0.25], ["O", "12l", 0.2638, -0.0049, 0.1251]], "relaxed_in": "r²SCAN", "starting_structure": "a calculated one from the Materials Project"}, "ground_state": {"method": "r²SCAN", "program": "dft", "energy_above_hull_meV_per_atom": 94, "magnetic_order": "antiferromagnetic"}, "notes_on_the_results": {"notes": ["Two bands of one spin meet at the conduction bottom, to within 5 meV.", "Two bands of one spin meet at the valence top, to within 5 meV.", "The gap of these bands, 0.54 eV, is well under HSE06's, 1.35, so their edges may be other states than the real ones, or have other shapes.", "The magnetic cell is twice as large as the crystal's primitive cell. That folds the bands, so the next band can be the same one, brought from another wavevector.", "The remaining notes are on the crystal's structure and ground state.", "Another structure of this formula, one from the Materials Project in space group P312, lies 61 meV per atom below the crystal.", "Where a spin is spread over several atoms, as here, the gap in r²SCAN was typically about half of HSE06's in our tests.", "By the formula's charges, its Sn has a partly filled s shell, so in the real crystal those ions may split into two valences, and have no moments. In our tests the lowest forms of BaBiO₃, SrBiO₃ and BiO₂ had two Bi sites and no moments."]}, "run_times": {"this_property": ["r²SCAN single point with band energies, 7 runs (52 atoms, 72 k-points, spin-polarised): from 44 s (bands at 20 k-points) to 16 min (bands at 249 k-points) on 16 vCPUs, summing to 47 min.", "BoltzTraP2, band interpolation and Boltzmann transport (52 atoms, 8 bands, 620 irreducible k-points): 9 s on 4 vCPUs (AMD EPYC).", "Together these used 13 vCPU-hours."]}}